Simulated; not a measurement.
{"property": "hyperfine couplings of a paramagnetic defect, as ESR and ENDOR would see them", "host": "monoclinic HfO₂", "formula": "HfO2", "defect": "C on a site of O next to Si on a site of Hf", "symbol": "C_O–Si_Hf", "charge": 3, "spin_S": "1/2", "lies_on": "site 2 of O's 2 kinds (3 Hf at a mean 2.08 Å in the crystal)", "method": "Every coupling is calculated by DFT, and not measured, in the plane-wave PAW program VASP 6.6.1 (a patched build), with the tensors as in Szász, Hornos, Marsman and Gali (Phys. Rev. B 88, 075202). Each is under its method's name: the screened hybrid HSE06; DD-PBE0, an unscreened hybrid with a share of 1/ε∞ = 0.22 of exact exchange (with ε∞ from r²SCAN in our DFT code); the meta-GGA r²SCAN; or the GGA PBEsol. With less exact exchange a trapped carrier tends to spread further. The cell has 144 sites, on r²SCAN's lattice from our DFT code, with the Γ point alone, a cutoff of 400 eV and the PAW files C, Hf_sv, O and Si_GW. The starting structure and the spin came from an earlier search over sites, shapes and spins, in r²SCAN and HSE06 in our DFT code. HSE06 relaxed it at that spin, aiming at forces under 0.05 eV/Å. Each method was then made self-consistent at that one structure and spin, from HSE06's orbitals. The contact term includes VASP's perturbative term for the core's polarisation at C and O, which VASP finds with a GGA's potential in every method. It leaves out the frozen core's polarisation at Hf and Si. No quadrupole coupling is given for Hf, as the field gradient there depends too much on the PAW file or on spin–orbit coupling. The calculation is scalar-relativistic, with no spin–orbit coupling, and so has no g shift and no orbital term. It has no vibrations either. Nuclear spins, moments and abundances are from EasySpin's table, after Stone (IAEA INDC(NDS)-0658 and 0650).", "lab_check": "For nuclei other than transition-metal guests' own, the method passed its check against 73 measured couplings of 45 centres: HSE06's median error in a coupling's size was 7%, with 65 within 30%. DD-PBE0's was 7%, r²SCAN's 10% and PBEsol's 19%. HSE06's median error in 16 measured quadrupole couplings' sizes was 8%, and 58 of 71 centres had the point group of their source's model. Signs weren't checked, and many of the measured values were read from abstracts or from others' tables. Another 8 measured centres have no finished calculation.", "known_error": "In tests in HSE06 on a few centres, the largest coupling of the atom with the most spin changed by up to 7% in a cell twice as large (5 centres, in SiC, AlN, Si₃N₄ and HfO₂), by up to 3% with a higher cutoff and finer grids (9 centres), and by under 1% when relaxed further (10). In the first two of those tests, weaker couplings changed by up to 11% and 6%. All of those were at the Γ point. For five more centres in smaller cells of InGaZnO₄, In₂O₃ and ZnO, three of them at a mean-value point, the higher cutoff and finer grids changed none by over 4%. In narrower gaps the spin reaches further, and the errors are larger: for Se⁺ in Si, in PBEsol, 512 sites on a mesh changed the nearest Si's coupling by about 20%, and a weaker one by over a factor of two. Each PAW file was tested on a few small radicals or free ions, against all-electron X2C in PySCF in the same functional, with the coupling's operator by our own code. Each isotope below has VASP's error in a for the worst test with s-like spin, and for the worst with pure p or d spin, whose a comes from polarisation alone, where there was such a test. Those errors are percentages of the all-electron HSE06 value, and a positive one lies on the side away from zero. With p or d spin, much of r²SCAN's and PBEsol's difference from HSE06 in a is this error in the core's treatment, so b and the atoms' spins compare the functionals more fairly. The field gradients weren't tested in that way. Quadrupole couplings of B, Zn, Ga, Ge and In may be somewhat off. Searching 61 defects again, with three times the random moves, found a lower state at 7 of their 183 stable charges (4%).", "definitions": "Couplings are for H = S·A·I, with the state's whole spin S, and include the sign of the isotope's magnetic moment. The isotropic part a is the contact term. The axial part b is half of the dipolar principal value of largest size, so an axial tensor has a + 2b along its axis and a − b across it. At g = 2, 28.0 MHz splits a line by 1 mT. Vzz is the electric field gradient's principal value of largest size, and η is |Vxx − Vyy|/|Vzz|. In the methods other than HSE06, b and Vzz are from the principal values whose axes lie nearest to HSE06's. An atom's spin is the net spin, in electrons, of all the space that is nearer to it than to any other atom, so a vacancy's is shared among its neighbours. The parts by angular momentum are those within its PAW sphere, which misses much of a diffuse orbital and can take in some of a neighbour's. Places are in Å from the defect's middle. They and the axes are in the Cartesian frame of the primitive cell below. A small v is a vacancy.", "structure_in_HSE06": {"in_words": "One Si lies 0.78 Å from a 7-fold site of Hf, with 4 O at 1.71 to 1.83 Å and 1 C at 1.84 Å. One C lies between the sites, with 2 O at 1.33 to 1.38 Å, 1 Si at 1.84 Å and 1 Hf at 2.71 Å. A 3-fold site of O is empty, 2.67 Å from the Si and 1.78 Å from the C. Those two atoms are 1.84 Å apart.", "atoms_as_element_x_y_z_spin": ["Si 1.38 0.08 0.27 0.03", "C -0.28 0.75 -0.14 0.57", "O -0.72 1.64 0.74 0.13", "O -0.35 1.14 -1.47 0.08", "O 1.42 -1.14 1.46 0.00", "O 2.23 1.24 -0.74 0.02", "O 1.70 -1.17 -0.96 0.00", "O 1.74 1.21 1.66 0.00", "O -3.14 -1.29 -0.94 0.02", "Hf -2.39 -2.49 0.69 0.01", "Hf -1.93 -0.11 -2.11 0.06", "O -1.46 -1.56 2.30 0.01", "O -0.64 -1.57 -2.64 0.01", "O -0.54 -3.32 0.78 0.00", "O 4.03 -0.85 -0.13 0.00", "O -2.97 1.39 -0.83 0.01", "Hf 2.94 -2.42 0.60 0.00"]}, "spin_on_all_atoms_by_element": {"HSE06": {"C": 0.57, "Hf": 0.11, "O": 0.3, "Si": 0.03}, "DD-PBE0": {"C": 0.56, "Hf": 0.11, "O": 0.3, "Si": 0.03}, "r²SCAN": {"C": 0.56, "Hf": 0.11, "O": 0.3, "Si": 0.02}, "PBEsol": {"C": 0.5, "Hf": 0.14, "O": 0.33, "Si": 0.03}}, "isotopes": {"¹³C": {"I": "1/2", "γ/2π_MHz/T": 10.708, "natural_abundance_percent": 1.07, "tests_on_radicals": {"with s-like spin": {"all_electron_a_in_HSE06_MHz": 288, "VASP's_error_percent": {"HSE06": 1, "r²SCAN": 9, "PBEsol": 5}}, "with pure p spin": {"all_electron_a_in_HSE06_MHz": 83.2, "VASP's_error_percent": {"HSE06": 5, "r²SCAN": 40, "PBEsol": 19}}, "VASP's_error_in_b_in_HSE06_percent": 3}}, "²⁹Si": {"I": "1/2", "γ/2π_MHz/T": -8.465, "natural_abundance_percent": 4.6832, "tests_on_radicals": {"with s-like spin": {"all_electron_a_in_HSE06_MHz": -416, "VASP's_error_percent": {"HSE06": 1, "r²SCAN": -5, "PBEsol": 2}}, "with pure p spin": {"all_electron_a_in_HSE06_MHz": -145, "VASP's_error_percent": {"HSE06": 3, "r²SCAN": -15, "PBEsol": 8}}, "VASP's_error_in_b_in_HSE06_percent": -1}}, "¹⁷O": {"I": "5/2", "γ/2π_MHz/T": -5.774, "Q_barn": -0.0256, "natural_abundance_percent": 0.038, "tests_on_radicals": {"with s-like spin": {"all_electron_a_in_HSE06_MHz": -275, "VASP's_error_percent": {"HSE06": 3, "r²SCAN": 15, "PBEsol": 6}}, "with pure p spin": {"all_electron_a_in_HSE06_MHz": -58.8, "VASP's_error_percent": {"HSE06": 5, "r²SCAN": 69, "PBEsol": 19}}, "VASP's_error_in_b_in_HSE06_percent": 2}}, "¹⁷⁷Hf": {"I": "7/2", "γ/2π_MHz/T": 1.728, "Q_barn": 3.37, "natural_abundance_percent": 18.6, "tests_on_radicals": {"with pure d spin": "none", "with s-like spin": {"all_electron_a_in_HSE06_MHz": 511, "VASP's_error_percent": {"HSE06": 10, "r²SCAN": 10, "PBEsol": 12}}, "VASP's_error_in_b_in_HSE06_percent": -7}}}, "about_the_shells": "No symmetry was imposed on the runs. The approximate point group has those of the crystal's operations that keep the nearby atoms within 0.07 Å (0.2 Å in a flexible network, if its bonds match), and the main spins and their couplings within 15%, in HSE06 or on a mesh if one was run. Spins and tensors are averaged over it, since the supercell and its k-point often have less symmetry than the defect. Where they split like nuclei by more than that, the group found is too low. A shell is the nuclei of one element that lie about as far from the defect's middle and whose principal values match within about 5% of the largest, by symmetry or by chance. Its values are their mean, and its place, neighbours and axis are those of one of them. Only the defect's own atoms, those with the most spin and the most strongly coupled are given, and none that lies nearly as close to the defect's image in the next cell. The values are for one frozen structure, whose spin can be gathered on fewer atoms than ESR finds. A real centre that hops or tunnels between like distortions shows their average, and one on another of the host's sites may differ.", "approximate_point_group": "C1", "shells": [{"nucleus": "¹³C", "count": 1, "role": "the defect's own and the one with the most spin in HSE06", "place_Å": "-0.28 0.75 -0.14", "neighbours": "2 O at 1.33 to 1.38 Å, 1 Si at 1.84 Å and 1 Hf at 2.71 Å", "spin_on_each_atom": {"HSE06": 0.569, "DD-PBE0": 0.563, "r²SCAN": 0.565, "PBEsol": 0.504}, "spin_in_its_sphere_in_HSE06": {"s": 0.026, "p": 0.278}, "isotropic_a_MHz": {"HSE06": 121, "DD-PBE0": 118, "r²SCAN": 163, "PBEsol": 86.1}, "core's_part_of_a_in_HSE06_MHz": -60.9, "axial_b_MHz": {"HSE06": 55.2, "DD-PBE0": 54.7, "r²SCAN": 57.4, "PBEsol": 48.0}, "principal_values_in_HSE06_MHz": [232, 66.8, 65.8], "axis_of_b_in_HSE06": "0.80 0.60 0.01"}, {"nucleus": "²⁹Si", "count": 1, "role": "the defect's own", "place_Å": "1.38 0.08 0.27", "from_the_nearest_atom_with_the_most_spin_Å": 1.84, "neighbours": "4 O at 1.71 to 1.83 Å and 1 C at 1.84 Å", "spin_on_each_atom": {"HSE06": 0.025, "DD-PBE0": 0.025, "r²SCAN": 0.022, "PBEsol": 0.026}, "spin_in_its_sphere_in_HSE06": {"s": 0.006, "p": 0.009, "d": 0.007}, "isotropic_a_MHz": {"HSE06": -58.0, "DD-PBE0": -58.8, "r²SCAN": -53.7, "PBEsol": -62.0}, "axial_b_MHz": {"HSE06": -5.87, "DD-PBE0": -5.85, "r²SCAN": -5.74, "PBEsol": -5.3}, "principal_values_in_HSE06_MHz": [-69.8, -53.3, -50.9], "axis_of_b_in_HSE06": "-0.69 0.70 -0.21"}, {"nucleus": "¹⁷O", "count": 1, "place_Å": "-0.72 1.64 0.74", "from_the_nearest_atom_with_the_most_spin_Å": 1.33, "neighbours": "1 C at 1.33 Å and 2 Hf at 2.11 to 2.32 Å", "spin_on_each_atom": {"HSE06": 0.127, "DD-PBE0": 0.127, "r²SCAN": 0.121, "PBEsol": 0.131}, "spin_in_its_sphere_in_HSE06": {"s": 0.003, "p": 0.092}, "isotropic_a_MHz": {"HSE06": -17.5, "DD-PBE0": -16.5, "r²SCAN": -26.1, "PBEsol": -8.99}, "core's_part_of_a_in_HSE06_MHz": 16.9, "axial_b_MHz": {"HSE06": -21.9, "DD-PBE0": -21.9, "r²SCAN": -20.7, "PBEsol": -21.2}, "principal_values_in_HSE06_MHz": [-61.3, 5.06, 3.89], "axis_of_b_in_HSE06": "0.77 0.63 -0.08", "quadrupole_coupling_eQVzz/h_MHz": {"HSE06": -7.43, "DD-PBE0": -7.4, "r²SCAN": -7.35, "PBEsol": -6.84}, "η_in_HSE06": 0.43}, {"nucleus": "¹⁷⁷Hf", "count": 1, "place_Å": "1.07 2.47 -2.48", "from_the_nearest_atom_with_the_most_spin_Å": 3.2, "neighbours": "7 O at 2.04 to 2.42 Å", "spin_on_each_atom": {"HSE06": 0.014, "DD-PBE0": 0.014, "r²SCAN": 0.015, "PBEsol": 0.015}, "spin_in_its_sphere_in_HSE06": {"s": 0.001, "p": 0.002, "d": 0.011}, "isotropic_a_MHz": {"HSE06": 41.9, "DD-PBE0": 42.3, "r²SCAN": 42.7, "PBEsol": 45.7}, "axial_b_MHz": {"HSE06": 2.72, "DD-PBE0": 2.75, "r²SCAN": 2.57, "PBEsol": 2.99}, "principal_values_in_HSE06_MHz": [47.3, 39.3, 39.1], "axis_of_b_in_HSE06": "0.62 0.61 -0.50"}, {"nucleus": "¹⁷O", "count": 1, "place_Å": "-0.35 1.14 -1.47", "from_the_nearest_atom_with_the_most_spin_Å": 1.38, "neighbours": "1 C at 1.38 Å and 2 Hf at 2.12 to 2.19 Å", "spin_on_each_atom": {"HSE06": 0.082, "DD-PBE0": 0.082, "r²SCAN": 0.08, "PBEsol": 0.085}, "spin_in_its_sphere_in_HSE06": {"s": 0.002, "p": 0.05}, "isotropic_a_MHz": {"HSE06": -15.0, "DD-PBE0": -14.6, "r²SCAN": -23.0, "PBEsol": -10.5}, "core's_part_of_a_in_HSE06_MHz": 9.17, "axial_b_MHz": {"HSE06": -13.8, "DD-PBE0": -13.7, "r²SCAN": -13.5, "PBEsol": -13.2}, "principal_values_in_HSE06_MHz": [-42.5, -1.88, -0.64], "axis_of_b_in_HSE06": "0.72 0.65 -0.26", "quadrupole_coupling_eQVzz/h_MHz": {"HSE06": -7.65, "DD-PBE0": -7.62, "r²SCAN": -7.54, "PBEsol": -7.13}, "η_in_HSE06": 0.76}, {"nucleus": "¹⁷⁷Hf", "count": 1, "place_Å": "-1.93 -0.11 -2.11", "from_the_nearest_atom_with_the_most_spin_Å": 2.71, "neighbours": "6 O at 2.02 to 2.23 Å and 1 C at 2.71 Å", "spin_on_each_atom": {"HSE06": 0.064, "DD-PBE0": 0.065, "r²SCAN": 0.065, "PBEsol": 0.077}, "spin_in_its_sphere_in_HSE06": {"p": 0.002, "d": 0.044}, "isotropic_a_MHz": {"HSE06": -15.0, "DD-PBE0": -14.2, "r²SCAN": -15.8, "PBEsol": -5.25}, "axial_b_MHz": {"HSE06": 4.62, "DD-PBE0": 4.66, "r²SCAN": 4.42, "PBEsol": 5.0}, "principal_values_in_HSE06_MHz": [-20.2, -19.0, -5.72], "axis_of_b_in_HSE06": "-0.02 -0.56 0.83"}, {"nucleus": "¹⁷O", "count": 1, "place_Å": "2.23 1.24 -0.74", "from_the_nearest_atom_with_the_most_spin_Å": 2.62, "neighbours": "1 Si at 1.75 Å and 3 Hf at 2.20 to 2.42 Å", "spin_on_each_atom": {"HSE06": 0.017, "DD-PBE0": 0.017, "r²SCAN": 0.018, "PBEsol": 0.018}, "spin_in_its_sphere_in_HSE06": {"s": 0.001, "p": 0.012}, "isotropic_a_MHz": {"HSE06": -7.66, "DD-PBE0": -7.5, "r²SCAN": -8.52, "PBEsol": -6.13}, "core's_part_of_a_in_HSE06_MHz": 2.03, "axial_b_MHz": {"HSE06": -2.87, "DD-PBE0": -2.87, "r²SCAN": -3.08, "PBEsol": -2.83}, "principal_values_in_HSE06_MHz": [-13.4, -4.83, -4.75], "axis_of_b_in_HSE06": "0.91 0.21 -0.36", "quadrupole_coupling_eQVzz/h_MHz": {"HSE06": -2.64, "DD-PBE0": -2.63, "r²SCAN": -2.57, "PBEsol": -2.41}, "η_in_HSE06": 0.12}, {"nucleus": "¹⁷⁷Hf", "count": 1, "place_Å": "0.19 2.40 2.74", "from_the_nearest_atom_with_the_most_spin_Å": 3.35, "neighbours": "7 O at 2.02 to 2.32 Å", "spin_on_each_atom": {"HSE06": 0.008, "DD-PBE0": 0.008, "r²SCAN": 0.009, "PBEsol": 0.011}, "spin_in_its_sphere_in_HSE06": {"d": 0.006}, "isotropic_a_MHz": {"HSE06": 10.0, "DD-PBE0": 10.2, "r²SCAN": 9.52, "PBEsol": 11.5}, "axial_b_MHz": {"HSE06": 0.83, "DD-PBE0": 0.84, "r²SCAN": 0.77, "PBEsol": 0.95}, "principal_values_in_HSE06_MHz": [11.7, 9.27, 9.12], "axis_of_b_in_HSE06": "0.38 0.18 0.91"}], "agreement_between_methods": {"about": "Each is against HSE06. The overlap is 1 − Σ|s − s′|/Σ(|s| + |s′|) over all atoms, and is 1 where their spins are the same. The counts and the mean are over the shells above that have a principal value of 5 MHz or more in HSE06, and the mean is of the changes' sizes, in the principal value whose axis lies nearest to that of HSE06's largest. DD-PBE0 has nearly HSE06's share of exact exchange in this host, so their agreement is little test.", "DD-PBE0": {"overlap_of_the_atoms'_spins": 1.0, "shells_with_the_same_sign_of_a": "8 of 8", "same_strongest_shell": true, "mean_change_in_the_largest_principal_value_percent": 2}, "r²SCAN": {"overlap_of_the_atoms'_spins": 0.99, "shells_with_the_same_sign_of_a": "8 of 8", "same_strongest_shell": true, "mean_change_in_the_largest_principal_value_percent": 9}, "PBEsol": {"overlap_of_the_atoms'_spins": 0.94, "shells_with_the_same_sign_of_a": "8 of 8", "same_strongest_shell": true, "mean_change_in_the_largest_principal_value_percent": 17}}, "host_crystal": {"space_group": "P2_1/c", "primitive_cell_Å": ["5.1136 0.0000 -0.0068", "0.0000 5.1816 0.0000", "-0.8647 0.0000 5.2237"], "supercell_matrix": [[-1, 2, -1], [1, 2, 1], [2, -1, -1]], "nearest_image_Å": 12.4}, "run_times": ["a rough start in PBEsol or PBEsol+U, an HSE06 relaxation, and the couplings in HSE06 and then in the three other methods, in VASP (144 atoms): 7,549 s on 16 vCPUs (AMD EPYC)."]}